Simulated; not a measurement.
{"formula": "Mn2GeS4", "space_group": "Pnma", "property": "surface energy and band edges", "of": {"face": "(1 0 0)", "termination": "Mn, with 2 S at 0.78 Å beneath it as cut"}, "method": {"name": "r²SCAN on a slab, with HSE06 for the band edges that are marked so", "program": "dft", "known_error": "Magnets with a gap are untested, and on ten faces of other crystals ionisation energies were on average 0.8 eV too low in r²SCAN and 0.4 eV off in HSE06, and up to 1.7 and 1.1 too low."}, "notes": ["The slab was started in the crystal's magnetic order, and no other was tried at the face.", "The moments are sizes, for each element's outermost atoms, however deep those lie. Each is within a sphere whose radius is about 0.4 of its atom's shortest bond, so a change in that bond at the face changes the value by that alone.", "The cut breaks 13.5 Mn–S (2.61 to 2.67 Å) bonds per nm², for the two new faces together.", "The slab's atoms weren't shaken in DFT, so any distortion that orders the orbitals at the face may have been missed. In our tests with a U on six faces whose ions have a choice of orbitals, shaking lowered two surface energies, by 12 and 23%.", "The slab is bare and stoichiometric. A learned potential (PET-OMat) chose its cut and starting positions, from which r²SCAN relaxed it, with its middle held. A reconstruction may have been missed.", "The remaining notes are on the crystal's structure and ground state.", "r²SCAN can choose the wrong magnetic order, or give one to a crystal that really has none."], "caution": "Some of these results are doubtful; see the notes after them.", "structure": {"cell": {"a": 12.717, "b": 7.403, "c": 6.021}, "sites": [["Mn", "4a", 0, 0, 0], ["Mn", "4c", 0.2287, 0.25, 0.4933], ["Ge", "4c", 0.4105, 0.25, 0.9146], ["S", "4c", 0.0702, 0.25, 0.7426], ["S", "4c", 0.4073, 0.25, 0.2789], ["S", "8d", 0.1677, 0.5157, 0.2495]], "relaxed_in": "r²SCAN", "starting_structure": "a calculated one from the Materials Project", "slab": {"atoms": 56, "thickness_A": 25.4, "surface_cell": {"a": 6.02, "b": 7.4, "gamma": 90.0}}}, "values": {"surface_energy_J_per_m2": 0.34, "ionisation_energy_eV": 5.93, "electron_affinity_eV": 4.81, "ionisation_energy_hse06_eV": 6.61, "electron_affinity_hse06_eV": 4.45, "gap_at_face_eV": 1.12, "tensile_surface_stress_averaged_over_directions_N_per_m": -0.9, "outer_atoms_move_out_from_slab_middle_A": {"Mn": -1.54}, "moment_within_spheres_of_topmost_atoms_μB": {"Mn": 4.0}, "their_moment_within_spheres_in_the_crystal_μB": {"Mn": 4.31}}, "ground_state": {"method": "r²SCAN", "program": "dft", "energy_above_hull_meV_per_atom": 0, "magnetic_order": "antiferromagnetic"}, "notes_on_the_results": {"notes": ["Relaxing moves Mn atoms by up to 1.7 Å, so the values are of a face that has rearranged, and may no longer end as it was cut.", "The remaining notes are on the crystal's structure and ground state.", "Without a U, the gap in r²SCAN of a compound with moments on an open d shell can be several times too narrow."]}, "run_times": {"this_property": ["The learned potential PET-OMat, first guess at the structure, which DFT may not use (28 atoms): 12 s on 4 vCPUs (AMD EPYC).", "The learned potential PET-OMat, screening and relaxations of candidate slabs, 4 runs: from 15 s (at most 96 atoms) to 4.1 min (at most 96 atoms, 12 faces) on 16 vCPUs, summing to 6.8 min.", "r²SCAN relaxation in a fixed cell, 8 runs (spin-polarised, cell with vacuum): from 27 s (28 atoms, 9 k-points, 5 steps) to 12 min (168 atoms, 4 k-points, 6 steps) on 16 vCPUs, summing to 34 min.", "r²SCAN single point, 16 runs (spin-polarised): from 14 s (28 atoms, 24 k-points) to 3.9 min (168 atoms, 4 k-points, cell with vacuum) on 16 vCPUs, summing to 25 min.", "r²SCAN single point (28 atoms, 4 k-points, spin-polarised, cell with vacuum): 35 s on 4 vCPUs (AMD EPYC).", "r²SCAN single point with band energies, 5 runs (spin-polarised): from 8 s (28 atoms, 18 k-points, bands at 1 k-point) to 10 min (168 atoms, 4 k-points, bands at 14 k-points, cell with vacuum) on 16 vCPUs (AMD EPYC), summing to 25 min.", "HSE06 single point with band energies (28 atoms, 18 k-points, bands at 3 k-points, spin-polarised): 33 s on 32 vCPUs (AMD EPYC).", "HSE06 single point, 3 runs (spin-polarised, cell with vacuum): from 55 s (28 atoms, 4 k-points) to 6.3 min (56 atoms, 6 k-points) on 16 vCPUs (AMD EPYC), summing to 13 min.", "HSE06 single point, out of memory (112 atoms, 4 k-points, spin-polarised, cell with vacuum): 27 s on 16 vCPUs (AMD EPYC).", "Together these used 28 vCPU-hours.", "These runs were for 4 cuts of its faces together."]}}